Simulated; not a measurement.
{"material": "Mo on GaSb(110)", "family": "semiconductors under one contact", "design": {"semiconductor": "GaSb", "face": "(110)", "contact": "Mo"}, "name": "Mo on GaSb(110)", "semiconductor": "GaSb", "semiconductor_face": "(110)", "contact": "Mo", "contact_structure": "bcc", "contact_space_group": "Im-3m", "spin": "none, so any magnetic order is left out", "terminating_element": null, "segregated_element": null, "method": "Periodic cells of alternating semiconductor and contact, each with two interfaces and its own orientation of the contact, which takes the strain. The learned potential PET-MAD chose each cell's endings and arrangement. Our DFT code then relaxed all but the semiconductor's middle in r²SCAN (PAW, 480 eV). A barrier joins r²SCAN's Fermi level to the bulk's HSE06 band edges through the electrostatic potential in that middle, with spin–orbit coupling in the valence edge. It and the interface energy are means of the cell's two interfaces. The interface energy is against the bulk semiconductor and the strained contact, whose strain energy is the learned potential's, at the chemical potentials given, and against the pure element for any added atoms. A relaxation has settled once its forces are under 0.12 eV/Å and the next step promises under 0.03 eV, or once they are under 0.35 eV/Å and two steps have gained under 0.03 eV.", "check_against_measurements": {"summary": "The calculated electron barriers were compared with 84 published values, for cleanly laid metals and a few silicides on 16 semiconductors, and their difference between two semiconductors under one contact was 0.42 eV off (root mean square), or 0.38 eV without two partly finished cases. Diamond, SiC, GaN and ZnO were then set aside, as their barriers had been 0.6 to 1.2 eV off in separate checks of changing the contact, and on the other eleven it was 0.30 eV off, against 0.58 eV for predicting none, with barriers that were 0.16 eV too low on average, and nearly 0.4 eV on ZnS, ZnTe and CdTe. The difference between two contacts on one III–V crystal was worse than predicting none, and so was that between two nitrides or other such compounds on Si or Ge. On Ge, counting a later comparison, six of the seven contacts that were calculated under 0.35 eV measure 0.49 to 0.60. The ordered alloys, InAs, GaSb, AlSb, AlP, BP, BAs, BeTe, CdSe, the polar faces of CdS, compound contacts on any of these but Si and Ge, hole barriers, interface energies and the effect of changing the face are unchecked.", "properties": {"electron barrier": {"bar": "missed, with an error in a change of 0.42 eV, against a bar of 0.40 and 1.50 for predicting no change, once two partly finished cases are counted", "least_change_taken_as_resolved": "0.45 eV"}}, "failed": {"a barrier's change between two contacts on one III–V crystal": "an error in a change of 0.22 eV, against a bar of 0.40 and 0.17 for predicting no change", "a barrier's change between two nitrides or other such compounds on Si or Ge": "an error in a change of 0.36 eV, against a bar of 0.40 and 0.26 for predicting no change"}}, "notes": ["with one cell, the barrier is that of the arrangement found, and another search could give a different one", "every interface is clean and at 0 K; the search lets the outer 3 to 4 Å of each crystal mix, which for a reactive metal can take up most or all of the contact, as that may be only 11 Å thick", "the search is short and can miss the lowest arrangement, and the barriers have no image lowering or band bending", "the k-mesh is shifted to leave out the zone's centre, so states at a band's very edge aren't sampled; a negative barrier means that the Fermi level lies in the band, and its size is rough", "VASP supplied the band edges' small steps from the k-mesh to the true extrema, and the spin–orbit shift"], "electron_barrier_eV": 0.23, "hole_barrier_eV": 0.3, "hse06_band_gap_eV": 0.54, "interface_energy_J_per_m2": 0.94, "values_are": "means over the cells", "cells_without_a_result": 0, "barrier_standard_error_eV": 0.14, "barrier_standard_error_is": "from the 0.14 eV by which such a contact's cells usually scatter", "chemical_potentials_against_the_elements_eV": {"Ga": -0.23, "Sb": -0.23, "Mo": 0.0}, "cells": [{"contact_face": "(100)", "contact_strains_percent": [3.2, -2.7], "area_angstrom2": 79.8, "formula": "Ga39Mo64Sb37", "electron_barrier_eV": 0.23, "hole_barrier_eV": 0.3, "interface_energy_J_per_m2": 0.94, "k_mesh": [4, 2, 1], "largest_force_eV_per_angstrom": 0.065, "relaxation_settled": true, "thickest_mixed_layer_angstrom": 0.0, "contact_atoms": 64, "contact_atoms_over_3.6_angstrom_from_the_semiconductors": 32, "structure_from_the_learned_potential": {"lattice_angstrom": [[0.0, 6.132, 0.0], [-13.008, 0.0, 0.0], [-0.566, 1.618, 39.094]], "species": ["Mo", "Mo", "Mo", "Mo", "Mo", "Mo", "Mo", "Mo", "Mo", "Mo", "Mo", "Mo", "Mo", "Mo", "Mo", "Mo", "Mo", "Mo", "Mo", "Mo", "Mo", "Mo", "Mo", "Mo", "Ga", "Ga", "Ga", "Ga", "Sb", "Sb", "Sb", "Sb", "Sb", "Sb", "Sb", "Ga", "Ga", "Ga", "Ga", "Sb", "Ga", "Ga", "Sb", "Sb", "Sb", "Sb", "Sb", "Ga", "Ga", "Ga", "Sb", "Sb", "Sb", "Ga", "Ga", "Ga", "Sb", "Sb", "Sb", "Ga", "Ga", "Ga", "Sb", "Sb", "Sb", "Ga", "Ga", "Ga", "Sb", "Sb", "Sb", "Ga", "Ga", "Ga", "Sb", "Sb", "Sb", "Ga", "Ga", "Ga", "Sb", "Sb", "Ga", "Ga", "Sb", "Ga", "Ga", "Ga", "Ga", "Sb", "Sb", "Sb", "Sb", "Sb", "Sb", "Ga", "Ga", "Ga", "Ga", "Ga", "Mo", "Mo", "Mo", "Mo", "Mo", "Mo", "Mo", "Mo", "Mo", "Mo", "Mo", "Mo", "Mo", "Mo", "Mo", "Mo", "Mo", "Mo", "Mo", "Mo", "Mo", "Mo", "Mo", "Mo", "Mo", "Mo", "Mo", "Mo", "Mo", "Mo", "Mo", "Mo", "Mo", "Mo", "Mo", "Mo", "Mo", "Mo", "Mo", "Mo"], "cartesian_positions_angstrom": [[-0.534, 0.538, -17.205], [-3.787, 0.538, -17.208], [-10.286, 3.604, -17.196], [-7.042, 3.604, -17.2], [-0.534, 3.612, -17.202], [-3.788, 3.612, -17.206], [-7.042, 0.536, -17.194], [-10.286, 0.536, -17.19], [-2.161, 2.079, -15.601], [-11.92, 2.072, -15.587], [-5.409, 2.072, -15.59], [-5.409, 5.14, -15.584], [-11.921, 5.14, -15.578], [-8.666, 5.134, -15.576], [-2.161, 5.148, -15.574], [-8.664, 2.066, -15.558], [-7.011, 3.595, -14.082], [-10.315, 3.595, -14.079], [-3.778, 0.576, -14.076], [-0.542, 0.576, -14.073], [-3.782, 3.569, -14.074], [-0.537, 3.57, -14.07], [-7.003, 0.514, -14.064], [-10.323, 0.515, -14.062], [-2.162, 5.131, -12.696], [-11.982, 5.136, -12.56], [-5.345, 5.136, -12.565], [-8.661, 5.126, -12.551], [-8.66, 2.03, -12.314], [-5.471, 2.065, -12.216], [-2.16, 2.078, -12.221], [-11.854, 2.064, -12.213], [-4.354, 4.783, -9.835], [-12.977, 4.781, -9.832], [-8.667, 4.479, -9.837], [-2.162, 3.24, -9.707], [-6.355, 3.066, -9.652], [-10.977, 3.064, -9.655], [-8.67, 6.051, -7.665], [-2.166, 1.58, -7.607], [-4.321, 0.026, -7.574], [-0.011, 6.159, -7.574], [-6.514, 1.479, -7.558], [-10.825, 1.479, -7.558], [0.0, 4.599, -5.42], [-8.672, 4.599, -5.42], [-4.336, 4.599, -5.42], [-10.84, 3.066, -5.42], [-6.504, 3.066, -5.42], [-2.168, 3.066, -5.42], [-10.84, 1.533, -3.252], [-6.504, 1.533, -3.252], [-2.168, 1.533, -3.252], [-8.672, 0.0, -3.252], [-4.336, 0.0, -3.252], [0.0, 0.0, -3.252], [-8.672, 4.599, -1.084], [-4.336, 4.599, -1.084], [0.0, 4.599, -1.084], [-6.504, 3.066, -1.084], [-2.168, 3.066, -1.084], [-10.84, 3.066, -1.084], [-6.504, 1.533, 1.084], [-2.168, 1.533, 1.084], [-10.84, 1.533, 1.084], [-4.336, 0.0, 1.084], [0.0, 0.0, 1.084], [-8.672, 0.0, 1.084], [-4.336, 4.599, 3.252], [0.0, 4.599, 3.252], [-8.672, 4.599, 3.252], [-2.168, 3.066, 3.252], [-10.84, 3.066, 3.252], [-6.504, 3.066, 3.252], [-2.168, 1.533, 5.42], [-10.84, 1.533, 5.42], [-6.504, 1.533, 5.42], [0.0, 0.0, 5.42], [-8.672, 0.0, 5.42], [-4.336, 0.0, 5.42], [-12.989, 4.534, 7.553], [-8.699, 4.538, 7.554], [-6.496, 3.104, 7.568], [-2.185, 3.102, 7.569], [-4.34, 4.658, 7.611], [-10.842, 2.954, 7.679], [-8.535, 6.132, 9.639], [-0.142, 6.128, 9.638], [-4.338, 0.218, 9.693], [-2.129, 1.735, 9.831], [-6.548, 1.739, 9.833], [-10.844, 1.366, 9.876], [-7.752, 5.184, 12.197], [-0.936, 5.188, 12.198], [-4.345, 5.204, 12.204], [-10.846, 2.16, 12.504], [-1.126, 2.134, 12.548], [-7.562, 2.134, 12.552], [-4.344, 2.127, 12.7], [-10.848, 5.232, 12.71], [-2.71, 3.721, 14.043], [-5.984, 3.72, 14.044], [-2.704, 0.563, 14.045], [-5.985, 0.562, 14.046], [-12.484, 3.653, 14.062], [-9.216, 3.653, 14.064], [-9.206, 0.625, 14.084], [-12.49, 0.626, 14.085], [-4.347, 2.159, 15.556], [-1.083, 2.156, 15.568], [-7.61, 2.156, 15.571], [-1.098, 5.218, 15.578], [-7.594, 5.219, 15.579], [-4.347, 5.221, 15.573], [-10.85, 5.214, 15.587], [-10.852, 2.152, 15.596], [-2.724, 3.683, 17.184], [-5.973, 3.683, 17.186], [-2.724, 0.624, 17.184], [-5.973, 0.624, 17.185], [-9.228, 3.685, 17.2], [-12.476, 3.686, 17.198], [-9.23, 0.619, 17.206], [-12.475, 0.619, 17.206], [-1.1, 2.156, 18.725], [-10.852, 2.155, 18.738], [-7.597, 2.155, 18.729], [-4.349, 2.156, 18.723], [-1.095, 5.221, 18.73], [-10.852, 5.221, 18.741], [-7.602, 5.221, 18.731], [-4.349, 5.222, 18.722], [-2.724, 0.624, 20.352], [-12.481, 0.623, 20.363], [-9.226, 0.622, 20.367], [-5.976, 0.623, 20.355], [-2.725, 3.69, 20.35], [-12.478, 3.689, 20.359], [-9.226, 3.687, 20.366], [-5.978, 3.689, 20.354]]}, "structure_relaxed_in_r2scan": {"lattice_angstrom": [[0.0, 6.132, 0.0], [-13.008, 0.0, 0.0], [-0.563, 1.637, 38.986]], "species": ["Mo", "Mo", "Mo", "Mo", "Mo", "Mo", "Mo", "Mo", "Mo", "Mo", "Mo", "Mo", "Mo", "Mo", "Mo", "Mo", "Mo", "Mo", "Mo", "Mo", "Mo", "Mo", "Mo", "Mo", "Ga", "Ga", "Ga", "Ga", "Sb", "Sb", "Sb", "Sb", "Sb", "Sb", "Sb", "Ga", "Ga", "Ga", "Ga", "Sb", "Ga", "Ga", "Sb", "Sb", "Sb", "Sb", "Sb", "Ga", "Ga", "Ga", "Sb", "Sb", "Sb", "Ga", "Ga", "Ga", "Sb", "Sb", "Sb", "Ga", "Ga", "Ga", "Sb", "Sb", "Sb", "Ga", "Ga", "Ga", "Sb", "Sb", "Sb", "Ga", "Ga", "Ga", "Sb", "Sb", "Sb", "Ga", "Ga", "Ga", "Sb", "Sb", "Ga", "Ga", "Sb", "Ga", "Ga", "Ga", "Ga", "Sb", "Sb", "Sb", "Sb", "Sb", "Sb", "Ga", "Ga", "Ga", "Ga", "Ga", "Mo", "Mo", "Mo", "Mo", "Mo", "Mo", "Mo", "Mo", "Mo", "Mo", "Mo", "Mo", "Mo", "Mo", "Mo", "Mo", "Mo", "Mo", "Mo", "Mo", "Mo", "Mo", "Mo", "Mo", "Mo", "Mo", "Mo", "Mo", "Mo", "Mo", "Mo", "Mo", "Mo", "Mo", "Mo", "Mo", "Mo", "Mo", "Mo", "Mo"], "cartesian_positions_angstrom": [[-0.531, 0.516, -17.153], [-3.79, 0.516, -17.156], [-10.288, 3.572, -17.141], [-7.042, 3.572, -17.139], [-0.529, 3.578, -17.153], [-3.79, 3.578, -17.157], [-7.041, 0.512, -17.139], [-10.287, 0.512, -17.141], [-2.159, 2.05, -15.543], [-11.914, 2.044, -15.527], [-5.418, 2.044, -15.528], [-5.404, 5.11, -15.525], [-11.926, 5.109, -15.523], [-8.664, 5.098, -15.508], [-2.16, 5.118, -15.545], [-8.664, 2.037, -15.491], [-7.019, 3.57, -14.036], [-10.31, 3.57, -14.037], [-3.792, 0.567, -14.044], [-0.532, 0.566, -14.044], [-3.802, 3.548, -14.05], [-0.519, 3.55, -14.05], [-7.009, 0.488, -14.04], [-10.318, 0.49, -14.042], [-2.162, 5.114, -12.733], [-11.968, 5.118, -12.49], [-5.357, 5.117, -12.488], [-8.668, 5.1, -12.474], [-8.666, 1.958, -12.228], [-5.501, 2.031, -12.172], [-2.161, 2.067, -12.222], [-11.827, 2.031, -12.174], [-4.404, 4.798, -9.842], [-12.93, 4.799, -9.843], [-8.668, 4.525, -9.819], [-2.162, 3.272, -9.747], [-6.393, 3.088, -9.619], [-10.942, 3.087, -9.62], [-8.67, 6.071, -7.647], [-2.165, 1.602, -7.634], [-4.322, 0.036, -7.576], [-0.008, 6.167, -7.576], [-6.515, 1.482, -7.555], [-10.824, 1.482, -7.555], [0.0, 4.599, -5.42], [-8.672, 4.599, -5.42], [-4.336, 4.599, -5.42], [-10.84, 3.066, -5.42], [-6.504, 3.066, -5.42], [-2.168, 3.066, -5.42], [-10.84, 1.533, -3.252], [-6.504, 1.533, -3.252], [-2.168, 1.533, -3.252], [-8.672, 0.0, -3.252], [-4.336, 0.0, -3.252], [0.0, 0.0, -3.252], [-8.672, 4.599, -1.084], [-4.336, 4.599, -1.084], [0.0, 4.599, -1.084], [-6.504, 3.066, -1.084], [-2.168, 3.066, -1.084], [-10.84, 3.066, -1.084], [-6.504, 1.533, 1.084], [-2.168, 1.533, 1.084], [-10.84, 1.533, 1.084], [-4.336, 0.0, 1.084], [0.0, 0.0, 1.084], [-8.672, 0.0, 1.084], [-4.336, 4.599, 3.252], [0.0, 4.599, 3.252], [-8.672, 4.599, 3.252], [-2.168, 3.066, 3.252], [-10.84, 3.066, 3.252], [-6.504, 3.066, 3.252], [-2.168, 1.533, 5.42], [-10.84, 1.533, 5.42], [-6.504, 1.533, 5.42], [0.0, 0.0, 5.42], [-8.672, 0.0, 5.42], [-4.336, 0.0, 5.42], [-12.982, 4.533, 7.562], [-8.707, 4.534, 7.562], [-6.494, 3.12, 7.561], [-2.186, 3.12, 7.56], [-4.34, 4.688, 7.637], [-10.844, 2.93, 7.689], [-8.52, 6.128, 9.631], [-0.166, 6.127, 9.631], [-4.344, 0.238, 9.749], [-2.097, 1.763, 9.827], [-6.589, 1.764, 9.828], [-10.847, 1.356, 9.901], [-7.786, 5.18, 12.167], [-0.911, 5.179, 12.165], [-4.349, 5.229, 12.231], [-10.85, 2.163, 12.476], [-1.149, 2.149, 12.459], [-7.546, 2.148, 12.461], [-4.349, 2.149, 12.739], [-10.851, 5.204, 12.735], [-2.7, 3.747, 14.019], [-5.997, 3.746, 14.021], [-2.69, 0.58, 14.044], [-6.006, 0.58, 14.045], [-12.51, 3.652, 14.041], [-9.193, 3.652, 14.044], [-9.188, 0.629, 14.055], [-12.517, 0.63, 14.054], [-4.35, 2.154, 15.533], [-1.092, 2.15, 15.531], [-7.604, 2.15, 15.534], [-1.093, 5.217, 15.542], [-7.602, 5.217, 15.544], [-4.348, 5.221, 15.531], [-10.851, 5.212, 15.55], [-10.852, 2.142, 15.515], [-2.719, 3.685, 17.146], [-5.98, 3.685, 17.149], [-2.722, 0.616, 17.153], [-5.977, 0.616, 17.156], [-9.223, 3.678, 17.16], [-12.48, 3.68, 17.156], [-9.225, 0.613, 17.164], [-12.48, 0.614, 17.161], [-1.099, 2.152, 18.682], [-10.852, 2.148, 18.677], [-7.598, 2.15, 18.686], [-4.35, 2.154, 18.676], [-1.096, 5.216, 18.681], [-10.853, 5.215, 18.687], [-7.602, 5.216, 18.686], [-4.349, 5.217, 18.675], [-2.723, 0.619, 20.305], [-12.479, 0.617, 20.314], [-9.225, 0.615, 20.322], [-5.978, 0.617, 20.31], [-2.722, 3.687, 20.305], [-12.476, 3.683, 20.314], [-9.225, 3.68, 20.324], [-5.98, 3.685, 20.31]]}}], "notes_on_the_results": {"notes": ["the calculated gap is 0.2 to 0.4 eV narrower than the measured one"]}, "run_times": ["structure search with the learned potential PET-MAD, 3 runs (97 to 145 atoms): 597 to 904 s each on 16 vCPUs (AMD EPYC).", "r²SCAN relaxation in our DFT code (140 atoms): 340 s on 16 vCPUs (Intel Xeon).", "r²SCAN single point in our DFT code (140 atoms): 689 s on 16 vCPUs (AMD EPYC)."]}